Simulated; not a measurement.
{"formula": "C16H16Np", "space_group": "P2_1/c", "property": "Bader charges", "method": {"name": "r²SCAN+rVV10, with Bader's analysis of the density", "program": "our DFT code", "known_error": "In our tests on over 100 crystals, our DFT code's and VASP's mean charges of an element differed by 0.01 e in the median, and by about 0.3 e at most, in perchlorates, where our DFT code's match a calculation with all the electrons."}, "notes": ["A Bader charge is not an oxidation state: in a salt it's usually smaller, and in an alloy it also counts how the atoms share the space.", "Our own script averages the atoms' charges, and gives any maximum of the density on a bond between two like atoms of a non-metal or metalloid to those atoms.", "The values leave out spin–orbit coupling.", "The remaining notes are on the crystal's structure and ground state.", "A partly filled 5f shell has several states in r²SCAN, and a calculation can end in one that is up to 0.1 eV per atom above the lowest, with another gap and another ranking of the magnetic orders.", "The ground state's moments on neptunium are the spins alone, without the orbital moments that spin–orbit coupling brings. The real moments on neptunium, and their order, may be quite different, or they may vanish.", "r²SCAN puts the filled 5f levels of neptunium too high and the empty ones too low, so the real gap may be much wider than r²SCAN's.", "With spin–orbit coupling a gap in r²SCAN+rVV10 is usually too narrow, so it needn't be nearer the real one than the gap without.", "r²SCAN+rVV10 can choose the wrong magnetic order, or give one to a crystal that really has none."], "caution": "The crystal's structure or ground state is in some doubt; see the notes after the results.", "values": {"mean_charges_e": {"Np": 1.93, "C": -0.17, "H": 0.05}, "mean_basin_volumes_Å3": {"Np": 18.8, "C": 11.2, "H": 6.5}}, "structure": {"cell": {"a": 6.94, "b": 8.605, "c": 11.573, "beta": 117.48}, "sites": [["Np", "2a", 0, 0, 0], ["C", "4e", 0.0541, 0.0162, 0.7878], ["C", "4e", 0.0992, 0.7004, 0.0303], ["C", "4e", 0.1275, 0.2094, 0.5162], ["C", "4e", 0.1721, 0.5222, 0.7564], ["C", "4e", 0.2356, 0.0927, 0.8857], ["C", "4e", 0.2669, 0.2055, 0.9815], ["C", "4e", 0.2811, 0.7256, 0.63], ["C", "4e", 0.3108, 0.6091, 0.7225], ["H", "4e", 0.1, 0.5758, 0.2411], ["H", "4e", 0.142, 0.6263, 0.9697], ["H", "4e", 0.2145, 0.1411, 0.604], ["H", "4e", 0.2575, 0.0671, 0.3284], ["H", "4e", 0.3878, 0.0453, 0.8962], ["H", "4e", 0.4376, 0.2246, 0.0486], ["H", "4e", 0.4319, 0.743, 0.129], ["H", "4e", 0.4781, 0.5696, 0.7738]], "relaxed_in": "r²SCAN+rVV10", "starting_structure": "a measured one from the Crystallography Open Database"}, "ground_state": {"method": "r²SCAN+rVV10", "program": "our DFT code", "energy_above_hull_meV_per_atom": 167, "magnetic_order": "ferromagnetic", "kind_of_order_is_decided_in_this_method": false}, "notes_on_the_results": {"notes": ["The remaining notes are on the crystal's structure and ground state.", "Its volume ends 5% smaller than in the measured structure from which it began. The calculation leaves out thermal and zero-point expansion.", "The magnetic order is undecided, since the lowest states are too close to rank with confidence.", "The gap depends on the order: in r²SCAN+rVV10 and on the same k-points, another state, with opposed spins and no net moment, has a gap that is 0.08 eV wider."]}, "run_times": {"this_property": ["Our DFT code, r²SCAN+rVV10 single point with Bader charges (66 atoms, 72 k-points, spin-polarised): 11 min on 16 vCPUs (Intel Xeon)."]}}